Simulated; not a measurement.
{"film": "amorphous In–Zn oxide (In:Zn = 5:1)", "defect": "an oxygen vacancy", "method": "Plane-wave PAW DFT in VASP 6.6.1, with the potentials In_d, Ga_d_GW, Zn, O and H, at 450 eV, in a periodic amorphous cell of about 72 metal atoms, made self-consistent at the one k-point (¼, ¼, ¼). Each run begins with a rough one in PBEsol, which in a charged cell gives a BRMIX warning, as it starts from neutral atoms. Every run is a single point at a structure that r²SCAN relaxed in our DFT code, in a cell that a learned potential had quenched. A defect's structure is a minimum from a search about one site. It needn't be the lowest there, nor its charge the stable one. The cell has one defect for about 100 O, and a uniform background cancels any charge. Its O are matched to the perfect film's by the least movement, which also names any vacant site, and a distance from the defect is from the nearest of that site and its H. r²SCAN and LAK are meta-GGAs, and HSE06 is a screened hybrid. A quadrupole coupling, as NMR sees it, is C_Q = eQV_zz/h, where V_zz is the largest principal value in size of the electric field gradient at the nucleus, with the atoms at rest and no spin. η is that tensor's asymmetry, from 0 to 1, and near 1 the sign of C_Q means little. Q is 2.85783 for ²H, −25.58 for ¹⁷O, 772 for ¹¹⁵In, 107 for ⁷¹Ga and 122 for ⁶⁷Zn, in mb (Pyykkö, Mol. Phys. 116, 1328, 2018), the last good to 8%. The cores are frozen, so their polarisation is left out. The atoms described are any H, any hydroxyl's O, the nearest metal to any H on metal and, where electrons are trapped, the nearby metal or pair of metals whose spheres gain most s electrons in r²SCAN. Beside an H, those must also match the metals that hold the electrons in our DFT code. If that leaves no O or no metal, the most changed one is added, which is that within 4 Å whose 1s level the defect moves most, up or down. In, Ga and Zn count as bonded to O within 2.65, 2.35 and 2.5 Å, and to H within 2.45, 2.2 and 2.25, and H to O within 1.3.", "film's_making": "The film is modelled by 7 cubic, periodic and stoichiometric cells of 174 atoms, with no surface and no hydrogen of their own. A learned potential cooled each from a melt, at 30 K/ps from 1,900 to 700 K, at no pressure. Most compositions were cooled more slowly, but those like this one then tend to crystallise. 1 more of this film's cells was dropped for beginning to crystallise. r²SCAN relaxed the cells to zero pressure, though a cube keeps a shear stress of about 1 GPa, and aged them: it put a vacancy (neutral, and +2) or a proton at each O, or a hydride beside each metal atom, relaxed, undid that and relaxed again, and kept any form that was over 0.04 eV lower with no O–O or metal–metal bond. A wider search can still find lower ones. A sputtered or ALD film isn't made so, and its structure may differ.", "known_errors": "Against PySCF's r²SCAN with all electrons in 11 small molecules, the gradients at In, Ga and Zn were on average 10 to 12% too small with the usual potentials, and 2 to 4% with semicore ones, which free the next s and p shells. With either they were about 4% too small at O, and 3% too large at H. In four cells of amorphous InGaZnO₄, semicore potentials raised In's by 10%, Ga's by 9% and Zn's by 4%. No value here is corrected for that. In five defects' cells with the usual potentials, a cutoff of 600 eV or four k-points moved an element's in r²SCAN by under 1% on average. No larger cell was tried, and no second code has repeated a film.", "lab_check": "Against seven measured couplings of Zn, Ga and O in crystalline oxides and hydroxides, r²SCAN's median miss was 20%, which misses our bar of 15%, LAK's 20% and HSE06's 18%. r²SCAN's were 20 to 26% too small at three Ga, 43% at the one Zn, and up to 17% too large at three O. With semicore potentials, which we tried afterwards, its median miss was 18%. We found none at In or H, or in a film.", "series": "Quadrupole couplings: oxygen vacancies in amorphous In–Zn oxide (In:Zn = 5:1)", "cell": {"name": "cell 6, site 101", "atoms_with_no_defect": "In60 Zn12 O102", "side_Å": 13.24, "film's_density_g/cm³": 6.63}, "charge": "+2", "metals_about_the_vacant_site_in_the_perfect_film": "In3", "atoms_within_4_Å_of_the_defect_or_described_below,_by_their_numbers_in_this_cell,_xyz_in_Å": "the vacant site: 0.00 0.00 0.00; In 48: -0.82 0.07 2.14; O 111: 1.07 -0.25 -2.03; In 50: -2.26 0.04 -0.76; In 37: 1.35 -1.84 -0.79; O 88: -1.67 1.62 0.69; O 94: 0.56 -1.51 2.17; O 77: -2.35 -0.99 1.03; O 127: -1.56 1.47 -2.18; O 78: -1.70 -1.30 -2.22; O 112: -0.10 -3.11 -0.21; In 53: -0.79 2.99 -0.82; O 136: 0.27 1.65 2.81; O 114: 1.40 2.86 -1.08; O 142: 3.19 -1.44 0.11; In 10: -0.53 -0.15 -3.47; In 43: 2.08 1.51 -2.66; In 17: -0.35 -3.47 1.85", "nuclei": [{"nucleus": "¹⁷O of atom 88", "is": "the most changed O within 4 Å", "neighbours_(and_how_many_O_each_metal_has)": "In at 2.22 Å (6 O), In at 2.22 Å (5 O), In at 2.25 Å (6 O), In at 2.29 Å (5 O)", "from_the_defect_Å": 2.43, "in_the_perfect_film": "In at 2.10 Å (6 O), In at 2.19 Å (6 O), In at 2.29 Å (6 O), In at 2.39 Å (6 O)", "moved_from_there_Å": 0.23, "in_the_perfect_film_in_r²SCAN": {"C_Q_MHz": -4.27, "η": 0.26}, "C_Q_MHz": {"r²SCAN": -2.71, "LAK": -2.7, "HSE06": -2.78}, "η": {"r²SCAN": 0.64, "LAK": 0.63, "HSE06": 0.65}}, {"nucleus": "¹¹⁵In of atom 37", "is": "the most changed metal within 4 Å", "neighbours": "O at 2.01, 2.04, 2.09 and 2.19 Å; nearest metal In at 3.25 Å", "from_the_defect_Å": 2.42, "in_the_perfect_film": "O at 2.07, 2.08, 2.10, 2.15 and 2.49 Å; nearest metal In at 3.46 Å", "moved_from_there_Å": 0.35, "in_the_perfect_film_in_r²SCAN": {"C_Q_MHz": 204, "η": 0.53}, "C_Q_MHz": {"r²SCAN": 326, "LAK": 322, "HSE06": 347}, "η": {"r²SCAN": 0.77, "LAK": 0.77, "HSE06": 0.78}}], "other_atoms_within_4_Å": {"columns": "the atom (and its neighbours), its distance from the defect in Å, C_Q in MHz in the perfect film in r²SCAN, the same here in r²SCAN, LAK and HSE06, and η here in r²SCAN", "rows": ["In 48 (5 O, was 6 O) 2.29 -156 306 303 325 0.42", "O 111 (In3) 2.31 4.28 -4.82 -4.44 -5.13 0.97", "In 50 (5 O, was 6 O) 2.38 102 220 218 234 0.85", "O 94 (In3) 2.70 3.07 -2.84 -2.65 -3.03 0.63", "O 77 (In2Zn, was In3Zn) 2.75 4.19 5.01 4.69 5.26 0.40", "O 127 (In4) 3.06 1.79 -1.02 -1.07 -0.99 0.85", "O 78 (In3) 3.09 4.77 4.81 4.39 5.12 0.13", "O 112 (In3) 3.12 5.97 6.15 5.72 6.42 0.63", "In 53 (6 O) 3.20 132 -109 -107 -116 0.39", "O 136 (In3) 3.27 5.11 5.08 4.56 5.42 0.30", "O 114 (In4) 3.36 1.80 1.88 1.79 1.92 0.33", "O 142 (In4) 3.50 2.45 2.82 2.61 2.95 0.42", "In 10 (5 O) 3.52 -247 -284 -281 -302 0.94", "In 43 (5 O) 3.70 132 205 203 217 0.29", "In 17 (5 O) 3.95 255 -250 -247 -265 0.84"]}, "run_times": ["r²SCAN ground state, with core levels and field gradients, in VASP, 2 runs (173 to 174 atoms): 580 to 717 s each on 16 vCPUs (AMD EPYC).", "LAK ground state, with core levels and field gradients, in VASP (173 atoms): 1,986 s on 16 vCPUs (Intel Xeon).", "HSE06 ground state, with core levels and field gradients, in VASP (173 atoms): 3,282 s on 16 vCPUs (AMD EPYC)."]}